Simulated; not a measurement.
{"formula": "Fr2AuBr", "space_group": "R-3m", "property": "Mössbauer parameters", "of": {"nucleus": "197Au"}, "method": {"name": "r²SCAN+rVV10", "program": "dft", "known_error": "Those of linear gold(I) were 11 to 38% too small, and those of square-planar gold(III) up to 1.9 mm/s off, most of all where the measured one is near zero."}, "notes": ["Spin–orbit coupling is left out, which can move the gradients at and beside Au. In our tests it moved some heavy elements' by next to nothing, and Bi's in Bi₂Se₃ by over half.", "The line was fitted to shifts from −1.47 to +2.45 mm/s, so one outside that range may be further off.", "The remaining notes are on the crystal's structure and ground state.", "Nearly all the compounds of Fr from which the hull is built are copies of like elements' compounds, so a missing competing phase is likelier than usual.", "In our tests on compounds of Rh, Ir, Pd, Pt or Au with oxygen or a halogen, the gap in r²SCAN+rVV10 was typically 30 to 50% narrower than HSE06's, which may itself be too wide."], "structure": {"cell": {"a": 5.142, "c": 25.501}, "sites": [["Fr", "6c", 0, 0, 0.251], ["Au", "3a", 0, 0, 0], ["Br", "3b", 0, 0, 0.5]], "relaxed_in": "r²SCAN+rVV10", "starting_structure": "a guess, made by putting other elements into another crystal's structure, with its cell estimated from like compounds, by learned potentials and a fit to DFT's volumes"}, "values": {"sites": {"Au": {"isomer_shift_mm_per_s": null, "quadrupole_splitting_mm_per_s": 0.01, "Vzz_1e21_V_per_m2": 0.136, "asymmetry": 0, "Vzz_axis": "along c"}}}, "ground_state": {"method": "r²SCAN+rVV10", "program": "dft", "energy_above_hull_meV_per_atom": 86, "magnetic_order": "none"}, "notes_on_the_results": {"notes": ["The parameters are for atoms at rest. Velocities are for the γ ray of 77.3 keV. The splitting has the sign of eQVzz, for the ground level's tabulated quadrupole moment Q of +547 mb (Stone, IAEA, INDC(NDS)-0833, 2021).", "At Au the isomer shift comes out as +8.70 mm/s.", "By Löwdin's projections in the DFT code, Au's d orbitals hold 9.96 electrons, and dxy + dx²−y² − (dxz + dyz)/2 − dz² is 0.00, with z along the axis of Vzz. These counts move charge from anions to cations, so they compare only between sites with like neighbours, and to about 0.03 electron. A positive imbalance makes Vzz more positive, but uneven p orbitals, which aren't counted, often outweigh it.", "The isomer shift is against a source in Pt, from the density at the nucleus by a straight line that is fitted to the measured shifts of 12 sites. It misses those by nearly a fifth of their range, so the shift isn't given as a value."]}, "run_times": {"this_property": ["r²SCAN+rVV10 single point with electric field gradients (4 atoms, 242 k-points): 17 s on 4 vCPUs (Intel Xeon).", "r²SCAN+rVV10 single point (4 atoms, 242 k-points): 39 s on 4 vCPUs (Intel Xeon).", "Together these used 3.7 vCPU-minutes."]}}